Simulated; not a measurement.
{"formula": "CdSb6S8I4", "space_group": "P-1", "property": "electric field gradients and quadrupole couplings", "method": {"name": "r²SCAN+rVV10", "program": "dft", "known_error": "In our tests on 74 crystals, 83 quadrupole couplings of various elements lay typically 10% from the measured ones, and within 25% four times in five, though small ones can be far off."}, "notes": ["The gradients are for atoms at rest. Vzz is the tensor's principal value of largest size. A coupling is the size of eQVzz/h, for the isotope's tabulated quadrupole moment Q (Stone, IAEA, INDC(NDS)-0833, 2021). A site's number counts its element's sites in the structure's order.", "Spin–orbit coupling is left out, which can move the gradients at and beside Sb and I. In our tests it moved some heavy elements' by next to nothing, and Bi's in Bi₂Se₃ by over half.", "The remaining notes are on the crystal's structure and ground state.", "The gap in r²SCAN+rVV10 is typically 20 to 30% too narrow, by our tests.", "With spin–orbit coupling a gap in r²SCAN+rVV10 is usually too narrow, so it needn't be nearer the real one than the gap without."], "caution": "Some of these results are doubtful; see the notes after them.", "structure": {"cell": {"a": 7.324, "b": 8.867, "c": 8.924, "alpha": 90.83, "beta": 71.47, "gamma": 84.34}, "sites": [["Cd", "1a", 0, 0, 0], ["Sb", "2i", 0.2197, 0.706, 0.2151], ["Sb", "2i", 0.2411, 0.0689, 0.5627], ["Sb", "2i", 0.248, 0.3572, 0.8528], ["S", "2i", 0.0844, 0.689, 0.9815], ["S", "2i", 0.0881, 0.9895, 0.2763], ["S", "2i", 0.0963, 0.3565, 0.6106], ["S", "2i", 0.341, 0.072, 0.8112], ["I", "2i", 0.348, 0.7148, 0.541], ["I", "2i", 0.349, 0.3343, 0.1557]], "relaxed_in": "r²SCAN+rVV10", "starting_structure": "a measured one from the Crystallography Open Database"}, "values": {"sites": {"Cd": {"Vzz_1e21_V_per_m2": -5.75, "asymmetry": 0.23}, "Sb1": {"Vzz_1e21_V_per_m2": -22.3, "asymmetry": 0.12, "isotope": "121Sb", "quadrupole_coupling_size_MHz": 292, "highest_NQR_line_MHz": 87.5}, "Sb2": {"Vzz_1e21_V_per_m2": -20.2, "asymmetry": 0.13, "isotope": "121Sb", "quadrupole_coupling_size_MHz": 266, "highest_NQR_line_MHz": 79.4}, "Sb3": {"Vzz_1e21_V_per_m2": -20.5, "asymmetry": 0.16, "isotope": "121Sb", "quadrupole_coupling_size_MHz": 269, "highest_NQR_line_MHz": 80.3}, "S1": {"Vzz_1e21_V_per_m2": -7.79, "asymmetry": 0.98, "isotope": "33S", "quadrupole_coupling_size_MHz": 13.1, "highest_NQR_line_MHz": 7.51}, "S2": {"Vzz_1e21_V_per_m2": -7.76, "asymmetry": 0.84, "isotope": "33S", "quadrupole_coupling_size_MHz": 13.0, "highest_NQR_line_MHz": 7.25}, "S3": {"Vzz_1e21_V_per_m2": 7.41, "asymmetry": 0.36, "isotope": "33S", "quadrupole_coupling_size_MHz": 12.4, "highest_NQR_line_MHz": 6.34}, "S4": {"Vzz_1e21_V_per_m2": -10.2, "asymmetry": 0.03, "isotope": "33S", "quadrupole_coupling_size_MHz": 17.0, "highest_NQR_line_MHz": 8.53}, "I1": {"Vzz_1e21_V_per_m2": 15.5, "asymmetry": 0.94, "Vzz_axis": "towards a neighbouring Sb", "isotope": "127I", "quadrupole_coupling_size_MHz": 258, "highest_NQR_line_MHz": 68.9}, "I2": {"Vzz_1e21_V_per_m2": 28.2, "asymmetry": 0.96, "Vzz_axis": "towards a neighbouring Sb", "isotope": "127I", "quadrupole_coupling_size_MHz": 469, "highest_NQR_line_MHz": 125}}}, "ground_state": {"method": "r²SCAN+rVV10", "program": "dft", "energy_above_hull_meV_per_atom": 0, "magnetic_order": "none"}, "notes_on_the_results": {"notes": ["By Löwdin's projections, I1's p orbital along the axis of Vzz holds 1.69 electrons, and the two across it 1.81 each on average; I2's p orbital along the axis of Vzz holds 1.62 electrons, and the two across it 1.84 each on average. These counts move charge from anions to cations, so they compare only between sites with like neighbours, and to about 0.03 electron. In our tests such counts followed large changes of a gradient, but not always those of about 10%.", "Where the asymmetry is near 1, Vzz's sign and axis say little."]}, "run_times": {"this_property": ["r²SCAN+rVV10 single point with electric field gradients (19 atoms, 72 k-points): 20 s on 16 vCPUs (AMD EPYC).", "r²SCAN+rVV10 single point (19 atoms, 72 k-points): 33 s on 16 vCPUs (AMD EPYC).", "Together these used 14 vCPU-minutes."]}}